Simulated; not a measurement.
{"material": "amorphous Ca₆₀Al₄₀", "nominal_atomic_percent": {"Al": 40.0, "Ca": 60.0}, "how_its_cells_were_made": "The learned potential PET-MAD-S 1.6 cooled 6 melts of about 100 atoms (starting temperature 1400 to 1700 K) at 15 to 18 K/ps, with its pressure corrected to DFT's, to 45% of their starting temperature, and then to 300 K in a few ps. VASP, in r²SCAN at one k-point, without spin, then relaxed each glass's atoms and volume at 0 K. So fast a quench leaves more disorder than a real glass has, and the composition may really crystallise or unmix.", "cell": "Number 4 of 6. One cell's values scatter about the glass's.", "atoms_in_the_cell": {"Al": 40, "Ca": 60}, "structure": {"method": "A learned potential's quench, relaxed in r²SCAN by VASP.", "cubic_cell_side_angstrom": 14.542, "positions_angstrom": {"Al": [[5.94, 9.2, 9.2], [13.96, 9.34, 1.65], [9.62, 1.45, 12.82], [13.21, 11.94, 12.49], [11.26, 12.67, 7.61], [8.66, 13.08, 8.19], [0.72, 7.37, 3.29], [10.59, 11.02, 12.88], [5.18, 0.93, 9.94], [0.66, 11.08, 10.61], [7.08, 13.6, 0.34], [4.25, 0.71, 7.39], [6.28, 0.65, 2.25], [8.35, 10.7, 3.61], [4.07, 3.41, 13.53], [11.19, 2.32, 10.76], [4.56, 7.28, 10.4], [4.51, 13.57, 11.75], [7.96, 6.08, 5.72], [9.43, 11.7, 5.89], [2.86, 2.17, 9.17], [9.66, 13.53, 13.96], [1.82, 8.13, 1.0], [10.9, 1.05, 0.8], [5.1, 12.01, 13.9], [9.22, 6.2, 14.38], [5.03, 2.92, 1.43], [13.85, 13.42, 10.4], [13.75, 5.24, 3.46], [11.8, 10.15, 6.94], [3.75, 3.43, 7.01], [7.73, 1.78, 4.13], [12.62, 7.72, 3.28], [11.25, 7.88, 8.5], [3.21, 1.47, 11.84], [10.35, 2.03, 3.47], [10.42, 5.72, 6.92], [14.16, 5.62, 11.96], [9.12, 3.75, 5.31], [9.84, 3.43, 8.22]], "Ca": [[4.71, 8.93, 0.2], [1.17, 1.51, 6.54], [9.94, 8.31, 5.36], [1.09, 2.93, 14.05], [11.69, 3.9, 13.56], [5.62, 12.46, 8.76], [1.79, 5.22, 5.35], [12.62, 12.43, 0.92], [12.38, 3.53, 5.75], [1.87, 5.17, 9.08], [4.95, 6.48, 7.16], [2.85, 5.2, 1.84], [8.29, 1.19, 9.81], [10.55, 5.37, 2.96], [2.29, 13.69, 9.47], [2.04, 11.17, 1.04], [4.13, 1.65, 4.28], [9.77, 0.75, 6.35], [11.15, 7.49, 11.91], [0.47, 10.26, 4.48], [7.36, 8.31, 12.07], [6.75, 13.72, 5.59], [13.29, 2.35, 2.37], [6.4, 1.43, 12.91], [1.43, 13.37, 12.81], [10.7, 13.5, 10.8], [14.31, 12.07, 7.58], [6.47, 9.81, 6.05], [11.61, 10.66, 3.82], [3.19, 12.59, 5.69], [8.09, 6.57, 8.8], [2.86, 9.44, 7.99], [0.03, 9.2, 13.1], [12.77, 0.48, 13.02], [13.45, 7.28, 6.23], [8.96, 10.16, 8.9], [12.34, 4.96, 9.37], [7.49, 7.68, 2.63], [8.76, 4.29, 11.62], [8.34, 2.93, 1.02], [8.16, 10.76, 0.44], [2.62, 6.35, 12.73], [5.08, 4.1, 10.49], [0.13, 2.32, 10.72], [7.51, 12.28, 11.78], [10.93, 8.75, 0.82], [13.8, 6.29, 0.52], [12.18, 10.56, 10.0], [1.11, 14.07, 2.94], [12.54, 0.87, 8.42], [3.83, 0.26, 0.39], [12.53, 14.01, 4.82], [6.79, 2.92, 7.2], [14.45, 7.98, 9.75], [3.79, 10.37, 11.47], [9.18, 13.67, 2.73], [5.99, 4.58, 3.97], [3.64, 8.45, 3.81], [5.42, 11.96, 2.62], [6.12, 5.52, 14.2]]}}, "density": {"method": "The volume that VASP's r²SCAN gave after the learned potential's quench.", "known_error": "Against 31 measured amorphous metals it was 3% high on average, and its root-mean-square error in a change was 9%.", "g_per_cm3": 1.88}, "resistivity": {"method": "Calculated by the Kubo–Greenwood formula, in r²SCAN without spin, by our plane-wave PAW DFT code, at 500 eV on a shifted 3×3×3 mesh. The formula's delta function is broadened to a half-width of 0.1 eV at 1/e of its height. The conductivity is averaged over the axes. The structure is VASP's relaxed one, with no thermal motion, so the temperature enters only by the Fermi function. Spin–orbit coupling, localisation beyond the cell, and a real sample's impurities, voids and surfaces are left out.", "known_error": "It narrowly missed our bar on 93 measured amorphous metals with under 40% of Mn, Fe and Co. It was about 10% low on average, and the root-mean-square error of the logarithm was 26% (32% among films), against 53% for one constant. By a split made afterwards, the 71 that are based on transition metals give 21% against 28%, with 83% of clearly different pairs in the right order, where our bar is 85%. All ten that measure over 300 µΩ cm came out at 0.4 to 0.7 of that. Only one of the 93 held nitrogen, and none was a boride or phosphide of an early transition metal.", "cautions": ["Some of these results are doubtful; see the notes after them."], "at_300_k_microohm_cm": 244.0, "at_other_broadenings_microohm_cm": {"0.05 eV": 268.0, "0.2 eV": 230.0, "0.4 eV": 217.0}, "notes_on_the_results": {"cautions": ["In this cell, the program found no broadening at which the conductivity is level at 300 K.", "The ten checked alloys that were calculated at over 200 µΩ cm came out at 0.5 to 1.4 of their measured values, and mostly too low."]}}, "density_of_states": {"method": "Our sums over the same levels, in r²SCAN without spin, by our plane-wave PAW DFT code, each broadened by exp(−x²/s²) with s = 0.15 eV, and counting both spins.", "known_error": "It wasn't checked against measurements. A measured Sommerfeld coefficient is larger than the bare one, by the electrons' coupling to vibrations and spins.", "at_the_fermi_level_per_ev_and_atom": 0.62}, "run_times": ["r²SCAN ground state and Kubo–Greenwood sums in our DFT code (100 atoms): 349 s on 16 vCPUs (AMD EPYC)."]}